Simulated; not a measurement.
{"formula": "Na2Se", "space_group": "Fm-3m", "property": "relaxed structure and ground state", "method": {"name": "PBE", "program": "VASP 6.6.1", "in_general": "The crystal is relaxed with density functional theory in VASP, a plane-wave PAW code, using PBE, a GGA functional, with spin. DFT starts from a learned potential's guess (PET-MAD or PET-OMat) where that lies near the starting structure, and from the starting structure too where the guess goes far. A few collinear magnetic orders are tried wherever a moment survives, and the relaxation keeps the starting symmetry unless such an order lowers it. All this is at 0 K, for perfectly ordered crystals, without zero-point energy, spin–orbit coupling, a Hubbard U or long-range dispersion forces. VASP gives the energies, forces and stresses, and our own optimiser moves the atoms and the cell, with the stress corrected for the finite cutoff."}, "values": {"volume_Å3_per_atom": 26.81, "density_g_per_cm3": 2.58, "formation_energy_eV_per_atom": -1.072, "band_gap_eV": 2.0, "least_direct_gap_eV": 2.0, "magnetic_order": "none"}, "structure": {"cell": {"a": 6.852}, "sites": [["Na", "8c", 0.25, 0.25, 0.25], ["Se", "4a", 0, 0, 0]], "relaxed_in": "PBE", "starting_structure": "a measured one from the Crystallography Open Database", "before_relaxation": {"space_group": "Fm-3m", "cell": {"a": 6.809}, "sites": [["Na", "8c", 0.25, 0.25, 0.25], ["Se", "4a", 0, 0, 0]]}}, "measured": ["Measured at an unlisted temperature: a = 6.809 Å (Zintl et al., Zeitschrift für Elektrochemie und angewandte physikalische Chemie 40, 588, 1934; COD 1011378). Cells that old were often given in kX units, and so may be 0.2% too short. The relaxed volume is 1.9% larger."], "notes_on_the_results": {"notes": ["Relaxed Na₂Se: space group Fm-3m, 3 atoms in the primitive cell, 26.81 Å³ per atom, 2.58 g/cm³", "Neighbours: Na has 4 Se at 2.97 Å [NaSe₄ tetrahedron]. Se has 8 Na at 2.97 Å [SeNa₈ cube]. The shortest Na–Na distance is 3.43 Å.", "Formation energy: −1.072 eV per atom, from bcc Na (space group Im-3m) and trigonal Se (space group P3_121).", "Magnetism: no moments survive from a start with parallel spins.", "Band gap (PBE): 2.00 eV, direct, at Γ."]}, "run_times": {"this_calculation": ["VASP, PBE single point, 2 runs (3 atoms): 5 s (6×6×6 k-mesh) and 11 s (4×4×4 k-mesh, spin-polarised, light settings) on 16 vCPUs.", "The learned potential PET-OMat, finite-difference Hessian to precondition DFT's relaxation (3 atoms): 7 s on 4 vCPUs (AMD EPYC).", "VASP, PBE relaxation (3 atoms, 4×4×4 k-mesh, 3 steps): 9 s on 16 vCPUs (Intel Xeon).", "VASP, PBE single point with band energies (3 atoms, 5×5×5 k-mesh, bands at 56 k-points): 14 s on 16 vCPUs (AMD EPYC).", "Together these used 11 vCPU-minutes."]}}